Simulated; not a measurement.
{"formula": "Li2CuN", "space_group": "Pnma", "property": "band gap", "method": {"name": "HSE06, without phonons or spin–orbit coupling, but for the values that name the coupling", "program": "our DFT code", "known_error": "In our tests on 80 compounds of Cu or Ag, HSE06 missed the measured gap by 0.35 eV on average, and was usually too narrow."}, "notes": ["HSE06's band edges were sought on its k-mesh, at points where the ground state's bands lie at or near their edges, and where its own levels pointed to a narrower gap. So a place that symmetry doesn't fix is usually taken from those bands, and is only rough.", "Coordinates of k are in the reciprocal axes of the conventional cell."], "structure": {"cell": {"a": 5.226, "b": 6.785, "c": 4.8}, "sites": [["Li", "8d", 0.1383, 0.0808, 0.205], ["Cu", "4c", 0.0923, 0.25, 0.7273], ["N", "4c", 0.3568, 0.25, 0.4772]], "relaxed_in": "r²SCAN", "starting_structure": "a calculated one from the Alexandria database"}, "values": {"band_gap_eV": 0.83, "gap_type": "indirect", "valence_top_at": "near k = (0, 0.4, 0.4)", "conduction_bottom_at": "Γ", "least_direct_gap_eV": 1.19, "least_direct_gap_at": "Γ", "band_gap_with_spin_orbit_eV": 0.83}, "ground_state": {"method": "r²SCAN", "program": "our DFT code", "energy_above_hull_meV_per_atom": 0, "band_gap_eV": 0.17, "magnetic_order": "none"}, "notes_on_the_results": {"notes": ["Spin–orbit coupling doesn't change the gap in r²SCAN on this structure, and so is taken not to change HSE06's.", "The remaining notes are on the crystal's structure and ground state.", "An estimate puts this formula's other structure higher. It rests on a stored DFT result in VASP's r²SCAN, shifted by a fit to the scale of our DFT code's r²SCAN. Only the shift depends on a structure that a learned potential relaxed."]}, "run_times": {"this_property": ["Our DFT code, HSE06 single point with band energies (16 atoms, 96 k-points, bands at 1 k-point): 26 s on 16 vCPUs (Intel Xeon).", "Our DFT code, HSE06 single point (16 atoms, 96 k-points): 27 s on 16 vCPUs (Intel Xeon).", "Our DFT code, r²SCAN+SOC single point with band energies (16 atoms, 96 k-points, with a search for the band edges over many further k-points): 12 s on 16 vCPUs (Intel Xeon).", "Together these used 17 vCPU-minutes.", "Of these, the runs added for a study of the band edges with spin–orbit coupling (methods run: r²SCAN+SOC) used 3.2 vCPU-minutes.", "A calculation may also rest on runs that weren't added for it."]}}